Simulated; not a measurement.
{"formula": "Hg3ZrSe2Cl6", "space_group": "P2_1/c", "property": "relaxed structure and formation energy", "method": {"name": "r²SCAN+rVV10", "program": "dft", "known_error": "On layered crystals in our tests, it missed measured formation enthalpies by 0.08 eV per atom and volumes by 1.9% on average. Its competing phases and elements may have used any of our builds. Put on one zero, their energies agreed within 0.13 meV per atom in nine of ten, but about one magnetic run in fifty ended in another state."}, "notes": ["A learned potential took the relaxation's first steps, and DFT finished it. No distortion of lower symmetry was looked for, except any that an order of spins or orbitals brings, so the crystal may be unstable against one.", "The values with spin–orbit coupling rest on a further run, with no atom moved. All the others leave it out.", "The hull is built from a list of measured and predicted phases of these elements, in the same method. Most of those were relaxed by a learned potential and then loosely by DFT, which in a few left the potential's cell as it was.", "In our tests the cohesive energies of 22 transition metals missed by 0.4 eV per atom on average, and a compound carries its elements' errors in proportion.", "A label such as Hg1 counts that element's sites, in the structure's order.", "Our list of phases has no other structure of this formula, so none was compared.", "The gap of a halide in r²SCAN+rVV10 is typically 25 to 35% too narrow, by our tests."], "structure": {"cell": {"a": 6.549, "b": 7.509, "c": 13.154, "beta": 92.37}, "sites": [["Hg", "2a", 0, 0, 0], ["Hg", "4e", 0.0039, 0.1984, 0.264], ["Zr", "2d", 0.5, 0, 0.5], ["Se", "4e", 0.1885, 0.5394, 0.6699], ["Cl", "4e", 0.1784, 0.6468, 0.9411], ["Cl", "4e", 0.3508, 0.0564, 0.6666], ["Cl", "4e", 0.3637, 0.2148, 0.9319]], "relaxed_in": "r²SCAN+rVV10", "before_relaxation": {"source": "a measured one from the Crystallography Open Database", "space_group": "P2_1/c", "cell": {"a": 6.633, "b": 7.497, "c": 13.113, "beta": 91.21}, "sites": [["Hg", "2a", 0, 0, 0], ["Hg", "4e", 0.0073, 0.2042, 0.2624], ["Zr", "2d", 0.5, 0, 0.5], ["Se", "4e", 0.1814, 0.5373, 0.6692], ["Cl", "4e", 0.1857, 0.6479, 0.9414], ["Cl", "4e", 0.3516, 0.0515, 0.6669], ["Cl", "4e", 0.3634, 0.2166, 0.933]]}}, "values": {"formation_energy_eV_per_atom": -1.277, "energy_above_hull_meV_per_atom": 0, "cohesive_energy_eV_per_atom": 3.07, "band_gap_eV": 3.07, "gap_is_direct": false, "least_direct_gap_eV": 3.29, "density_g_per_cm3": 5.47, "volume_Å3_per_atom": 26.93, "magnetic_order": "none", "formation_energy_with_spin_orbit_eV_per_atom": -1.276, "band_gap_with_spin_orbit_eV": 3.05, "least_direct_gap_with_spin_orbit_eV": 3.25, "dimensions_of_bonding": 2, "is_polar": false, "nearest_neighbours_Å": {"Zr–Cl": 2.47, "Hg–Se": 2.51}, "neighbours": {"Hg1 and Hg2": "2 Se at 2.51 to 2.53 Å (171 to 180° apart) and 4 Cl at 3.01 to 3.23 Å [more Cl from 3.64 Å]", "Zr": "6 Cl at 2.47 Å [ZrCl₆ octahedron]", "Se": "3 Hg (2 at 2.51 and 1 at 2.53 Å)", "Cl1, Cl2 and Cl3": "1 Zr at 2.47 Å and 2 Hg at 3.01 to 3.23 Å"}, "shortest_distances_of_other_pairs_Å": {"Hg–Hg": 3.77}, "lowest_mixture_of_other_formulas": [{"formula": "Hg3Se2Cl2", "space_group": "I2_13", "share_of_atoms": 0.583, "formation_energy_eV_per_atom": -0.589, "structure_is_from": "the Materials Project"}, {"formula": "ZrCl4", "space_group": "P2/c", "share_of_atoms": 0.417, "formation_energy_eV_per_atom": -2.161, "structure_is_from": "the Materials Project"}], "energy_above_that_mixture_meV_per_atom": -34}, "measured": ["Measured at an unlisted temperature: a = 6.633 Å, b = 7.497 Å, c = 13.113 Å and β = 91.21° (Beck and Hedderich, Journal of Solid State Chemistry 172, 12, 2003; COD 1534933). The relaxed volume is 0.9% smaller. In the measured cell, the relaxed fractional coordinates put every atom within 0.06 Å of its measured place.", "Measured on Hg3Se2ZrCl6 (phase not stated): density 5.42 g/cm³ (calculated from lattice parameters, X-ray density).", "Measured: volume 27.17 Å³/atom (diffraction)."], "notes_on_the_results": {"notes": ["Through its 2 Se and 4 Cl, each Hg shares edges with 4 Hg, and corners with 4 Zr. Through its 6 Cl, Zr shares corners with 12 Hg.", "The strongest bonds, judged by their lengths, form layers and separate ZrCl₆ groups, and the shortest contact between those is Hg–Cl at 3.01 Å.", "The formation energy is relative to solid Hg, ω-Zr (lower in r²SCAN+rVV10 than its usual form), trigonal Se and Cl₂ molecules.", "No moments survive from a start with parallel spins.", "The band gap is indirect, from a point near k = (0.09, 0, 0.47) to the zone-boundary point k = (0.5, 0.5, −0.5). The least direct gap lies at the zone-boundary point k = (0, 0.5, 0.5). Here k is in the reciprocal axes of the conventional cell."]}, "run_times": {"relaxation_and_ground_state": ["r²SCAN+rVV10 single point, 2 runs (24 atoms): 15 s (12 k-points) and 44 s (18 k-points, spin-polarised) on 4 vCPUs (Intel Xeon 6975P-C).", "r²SCAN+rVV10 relaxation (24 atoms, 18 k-points, 8 steps): 5 s on one H100 GPU.", "r²SCAN+rVV10 relaxation (24 atoms, 64 k-points, 2 steps): 42 s on 16 vCPUs (AMD EPYC).", "r²SCAN+rVV10 single point with band energies (24 atoms, 18 k-points, bands at 68 k-points): 3 s on one H100 GPU.", "r²SCAN+rVV10 single point with band energies, 3 runs (24 atoms, 18 k-points): from 15 s (bands at 6 k-points) to 46 s (bands at 49 k-points) on 4 vCPUs, summing to 1.7 min.", "r²SCAN+rVV10+SOC single point with band energies (24 atoms, 12 k-points, bands at 13 k-points): 4 s on one H100 GPU.", "Together these used 22 vCPU-minutes and 12 s of an H100."]}}